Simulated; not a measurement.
{"formula": "FeNbO4", "space_group": "P2/c", "property": "altermagnetism and spin splitting", "method": {"name": "r²SCAN+U (U = 2.5 eV on Fe)", "program": "dft", "known_error": "Its classing of a given order agreed with a second analysis for all 137 antiferromagnets in our tests, so it is as sure as the calculated order and structure."}, "notes": ["The remaining notes are on the crystal's structure and ground state.", "In our tests on oxides, the gap in r²SCAN with a U missed measured ones by 0.5 eV on average, and was about as often too wide as too narrow.", "r²SCAN+U can choose the wrong magnetic order, or give one to a crystal that really has none."], "values": {"is_altermagnet": false, "largest_spin_moment_within_a_sphere_μB": 3.99}, "structure": {"cell": {"a": 4.667, "b": 5.631, "c": 4.994, "beta": 90.55}, "sites": [["Fe", "2e", 0, 0.1695, 0.25], ["Nb", "2f", 0.5, 0.684, 0.25], ["O", "4g", 0.2315, 0.1153, 0.917], ["O", "4g", 0.275, 0.3873, 0.4237]], "relaxed_in": "r²SCAN+U (U = 2.5 eV on Fe)", "starting_structure": "a measured one from the Crystallography Open Database"}, "ground_state": {"method": "r²SCAN+U", "program": "dft", "energy_above_hull_meV_per_atom": 0, "magnetic_order": "antiferromagnetic"}, "notes_on_the_results": {"notes": ["In the calculated order, spins are parallel out to 4.48 Å, and opposed in all of the Fe–Fe pairs at 4.67 Å and in none at 4.99 Å. The real crystal's pattern can be another.", "It isn't an altermagnet, since a translation takes one spin's atoms to the other's, which makes the two spins' bands the same at every k-point. None of the orders that were searched is one."]}}